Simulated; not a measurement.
{"capacitor": "A film of polar (Pca2₁) Hf₀.₅Zr₀.₅O₂ (001), 8 cation planes thick, at the polar bulk's lattice, between RuAl(110) electrodes, with 1/2 F added for each outermost cation at the top face", "model": "It's a periodic stack at 0 K, which starts as one domain with abrupt, coherent interfaces, though the search may move their outermost anions. One slab of the electrode joins the film's top to the next image's bottom, which shorts the capacitor. The cell's area is 79.2 Å², each plane has 6 of the film's cations, and the electrodes are strained onto it. The alloy is one ordered arrangement, with the same composition in every layer, so its gap can differ from a random alloy's. Unless a change is named, the film starts stoichiometric, with each face ending in half of a plane of O, one for each outermost cation. Polarisation is counted from the cubic fluorite's, with every O kept between its two planes of cations.", "method": "Plane-wave PAW DFT in VASP 6.6.1 at 520 eV, with 2 irreducible k-points, Gaussian smearing of 0.15 eV and no spin. For each face the learned potential PET-MAD proposed structures, from a basin-hopping search of the registry and the outermost atoms' places, at one orientation of the electrode. Where it found several low ones, they were ranked by three DFT steps each, in a film of 6 cation planes whose middle was held as in the bulk. The whole stack's atoms and its third cell vector were then relaxed in r²SCAN+rVV10, with PET-MAD proposing the steps. Every other method is a single point on that structure. A barrier is the distance from the Fermi level to the film's band edge, extrapolated to its outermost cations along the straight line of the electrostatic potential at its middle's atoms, whose slope is the field. In a polar (001) fluorite that line is fitted with a tail from each face, which falls to 31% a plane, so its field is the one that the middle would have without the faces' distortions. r²SCAN+rVV10's edges are those of a crystal that repeats the film's middle, on a Γ-centred mesh and without spin–orbit coupling. Each other method's edges are those, moved by its difference from r²SCAN+rVV10 in the bulk. r²SCAN+rVV10, PBEsol, LDA and RPBE, whose gaps are too small, are each self-consistent in the whole stack, as is TASK, whose gap is wider. The values with HSE06's edges keep r²SCAN+rVV10's potential and Fermi level in the stack. The polarisation is the Berry phase of the crystal that repeats the middle, and the displacement field adds the electrons' response to the film's field, by PBEsol's optical permittivity. A layer's offset is null where it lacks a fifth or more of the bulk's anions. A contact is a pair within 1.2 times the sum of its covalent radii, and isn't a bond where anions lie between two metals.", "known_errors": "These ideal interfaces miss our marks against measured ones, which are rough, oxidised and full of defects. Our 52 barriers with HSE06's edges are a mean of 0.6 eV (28%) off, counting three that we couldn't calculate as wholly wrong, and their changes between electrodes 0.47 eV (94%), with 71% of signs right. In GaN the Fermi level always came out too near the valence band, by up to 1.2 eV. In our own tests, HSE06 in the whole stack differed from its edges alone by a mean of 0.15 eV, and by up to 0.7 (25%). An electrode twice as thick moved two stacks' barriers by up to 0.07 eV (3%), and Quantum ESPRESSO matched VASP's PBEsol barriers to a mean of 0.01 eV (under 1%). The barriers' changes on switching also miss our mark. Eight are a mean of 0.7 eV (130%) from measured ones, which is worse than guessing no change. SrRuO₃'s screening length on BaTiO₃ is 2.1 and 3.4 times two measured ones. An electrode twice as thick moved two stacks' changes by 0.05 eV (14 and 10%). The four built-in voltages that we checked against measurements were a mean of 1.3 V (about 190%) off, and two had the wrong sign. These energies have no measured values to be checked against. Faces of nearly the same energy can have very different barriers, and the search can miss a lower one. Between HfO₂, Hf₀.₅Zr₀.₅O₂ and ZrO₂ on one electrode, beyond the usual shift between those films, 30% of the barriers differed by over 0.25 eV (14% of their mean), and the worst by 2.5 eV, which can reverse the change on switching. So such a difference may come from the face that was found, and not from the film or electrode.", "numerical_checks": {"polarised_upwards": "The relaxation took 5 DFT points, and left a largest force of 0.021 eV/Å. With the faces' tails fitted, r²SCAN+rVV10's voltage across the film, as the top's barrier less the bottom's, is 0.48 V, where a plain line gives 0.27. A single point with spin ended with moments of up to 0.41 µB, on Ru, and an energy 0.011 eV a cell lower. A finer k-mesh moves PBEsol's barriers by up to 0.008 eV (0.2% of its gap), and the voltage across the film from 0.428 to 0.444 V (by 4%). Spin moves r²SCAN+rVV10's barriers by up to 0.002 eV (0.0% of its gap), and the voltage across the film from 0.482 to 0.482 V (by 0%).", "polarised_downwards": "The relaxation took 10 DFT points, and left a largest force of 0.027 eV/Å. With the faces' tails fitted, r²SCAN+rVV10's voltage across the film, as the top's barrier less the bottom's, is -0.19 V, where a plain line gives -0.01. A single point with spin ended with moments of up to 0.51 µB, on Ru, and an energy 0.021 eV a cell lower. A finer k-mesh moves PBEsol's barriers by up to 0.021 eV (0.5% of its gap), and the voltage across the film from -0.153 to -0.131 V (by 14%). Spin moves r²SCAN+rVV10's barriers by up to 0.007 eV (0.1% of its gap), and the voltage across the film from -0.191 to -0.195 V (by 2%)."}, "the_film's_bulk": {"lattice": "stress-free", "atoms_in_its_cell": 12, "that_cell's_r²SCAN+rVV10_edges_A": [5.245, 5.035, 5.057], "angles_deg": [90.0, 90.0, 90.0], "gaps_eV": {"r²SCAN+rVV10": 4.59, "PBEsol": 4.03, "LDA": 3.97, "RPBE": 4.14, "TASK": 5.33, "HSE06": 5.75}, "the_polar_phase's_r²SCAN+rVV10_polarisation_across_the_film_uC_per_cm2": 54.7, "its_PBEsol_optical_permittivity": 5.22}, "the_electrodes": {"crystal": "CsCl-type RuAl", "face": "RuAl(110)", "r²SCAN+rVV10_bulk_a_b_c_A": [2.981, 2.981, 2.981], "principal_strains_to_fit_the_film_percent": [3.4, 1.6], "atomic_planes": 5, "atoms_in_its_first_plane": {"Al": 6, "Ru": 6}}, "on_switching": {"about": "Each polarity has its own lowest interfaces, so these include any change in their bonding or registry, which a real electrode may not follow. The effective screening length is ε₀ times the barrier's change over the displacement field's, and is negative where that bonding outweighs the imperfect screening.", "the_bottom_electrode": {"electron_barrier_with_the_polarisation_pointing_away_less_towards_it_eV": {"r²SCAN+rVV10": -0.03, "PBEsol": -0.02, "LDA": -0.05, "RPBE": -0.06, "TASK": -0.03, "the_methods_agree_in_sign": "too close to tell", "PBEsol_on_a_finer_k-mesh": -0.03, "r²SCAN+rVV10_with_spin": -0.02}, "r²SCAN+rVV10_effective_screening_length_A": -0.002}, "the_top_electrode": {"electron_barrier_with_the_polarisation_pointing_away_less_towards_it_eV": {"r²SCAN+rVV10": -0.65, "PBEsol": -0.56, "LDA": -0.57, "RPBE": -0.6, "TASK": -0.76, "the_methods_agree_in_sign": "yes", "PBEsol_on_a_finer_k-mesh": -0.55, "r²SCAN+rVV10_with_spin": -0.65}, "r²SCAN+rVV10_effective_screening_length_A": -0.049}, "built-in_voltage_as_the_top's_electron_barrier_less_the_bottom's_interpolated_to_no_displacement_field_V": {"r²SCAN+rVV10": 0.14, "PBEsol": 0.13, "LDA": 0.14, "RPBE": 0.13, "TASK": 0.11, "the_methods_agree_in_sign": "yes"}, "mean_of_the_two_electron_barriers_upwards_less_downwards_eV": {"r²SCAN+rVV10": 0.31, "PBEsol": 0.27, "LDA": 0.26, "RPBE": 0.27, "TASK": 0.37, "the_methods_agree_in_sign": "yes"}, "energy_polarised_upwards_less_downwards_J_per_m2": {"r²SCAN+rVV10": -0.35, "PBEsol": -0.35, "LDA": -0.36, "RPBE": -0.29, "the_methods_agree_in_sign": "yes", "PBEsol_on_a_finer_k-mesh": -0.34, "r²SCAN+rVV10_with_spin": -0.35}, "r²SCAN+rVV10_voltage_on_the_top_electrode_that_would_make_both_equally_stable_to_first_order_V": 0.3}, "what_the_change_does": {"about": "These are against the same capacitor with no change. The changed face was searched afresh, so they include any change in its reconstruction or registry, which can outweigh a small change's own effect. The F comes from F₂ at 0 K, with no zero-point energy or correction of the molecule's binding.", "without_the_change": "It stays polar, with 100% of the bulk's polarisation across its middle.", "polarised_upwards": {"outcome": "It stays polar, with 108% of the bulk's polarisation across its middle.", "shift_of_the_top's_electron_barrier_eV": {"r²SCAN+rVV10": 0.5, "PBEsol": 0.44, "LDA": 0.45, "RPBE": 0.45, "TASK": 0.53, "the_methods_agree_in_sign": "yes"}, "energy_of_the_change_eV_for_each_atom_added": {"r²SCAN+rVV10": -4.43, "PBEsol": -3.96, "LDA": -4.33, "RPBE": -3.63, "the_methods_agree_in_sign": "yes", "PBEsol_on_a_finer_k-mesh": -3.94, "r²SCAN+rVV10_with_spin": -4.43}}, "polarised_downwards": {"outcome": "It stays polar, with 103% of the bulk's polarisation across its middle.", "shift_of_the_top's_electron_barrier_eV": {"r²SCAN+rVV10": -0.11, "PBEsol": -0.06, "LDA": -0.07, "RPBE": -0.08, "TASK": -0.19, "the_methods_agree_in_sign": "yes"}, "energy_of_the_change_eV_for_each_atom_added": {"r²SCAN+rVV10": -3.85, "PBEsol": -3.38, "LDA": -3.74, "RPBE": -3.15, "the_methods_agree_in_sign": "yes", "PBEsol_on_a_finer_k-mesh": -3.39, "r²SCAN+rVV10_with_spin": -3.85}}}, "polarised_upwards": {"outcome": "It stays polar, with 108% of the bulk's polarisation across its middle.", "between_the_outermost_cation_planes_A": 17.62, "barriers_at_the_bottom_and_top_eV": {"HSE06's edges on r²SCAN+rVV10's line-up": {"for_electrons": [2.12, 2.6], "for_holes": [3.65, 3.16]}, "r²SCAN+rVV10": {"for_electrons": [1.69, 2.18], "for_holes": [2.91, 2.43]}, "PBEsol": {"for_electrons": [1.46, 1.89], "for_holes": [2.58, 2.15]}, "LDA": {"for_electrons": [1.37, 1.83], "for_holes": [2.62, 2.15]}, "RPBE": {"for_electrons": [1.49, 1.96], "for_holes": [2.66, 2.19]}, "TASK": {"for_electrons": [2.04, 2.56], "for_holes": [3.29, 2.77]}, "PBEsol_on_a_finer_k-mesh": {"for_electrons": [1.45, 1.89], "for_holes": [2.59, 2.14]}, "r²SCAN+rVV10_with_spin": {"for_electrons": [1.69, 2.18], "for_holes": [2.91, 2.43]}}, "upward_field_in_the_film_MV_per_cm": {"r²SCAN+rVV10": 2.7, "PBEsol": 2.4, "LDA": 2.6, "RPBE": 2.7, "TASK": 2.9}, "r²SCAN+rVV10_in_the_middle": {"upward_polarisation_of_its_structure_at_no_field_uC_per_cm2": 59.2, "upward_displacement_field_uC_per_cm2": 60.4, "strain_across_the_film_percent": -0.3}, "r²SCAN+rVV10_cation_planes_from_the_bottom": {"height_A": [0.0, 2.5, 5.03, 7.56, 10.08, 12.6, 15.1, 17.62], "cations'_offset_above_their_layer's_anions_A": [null, 0.3, 0.31, 0.31, 0.31, 0.32, 0.32, null], "that_offset_in_the_bulk_A": [0.29, 0.29, 0.29, 0.29, 0.29, 0.29, 0.29, 0.29], "states_at_the_Fermi_level_per_eV_and_cation": [0.059, 0.0031, 0.00022, 1.5e-05, 2.1e-05, 0.00029, 0.0038, 0.095], "cations'_mean_Bader_charge_e": [2.5, 2.67, 2.67, 2.67, 2.67, 2.67, 2.67, 2.48]}, "r²SCAN+rVV10_interfaces": {"bottom": {"outermost_cations_to_the_electrode's_first_plane_A": 2.74, "that_plane's_buckling_A": 0.27, "outermost_non-metals'_heights_beyond_those_cations_A": {"O": [1.19, 1.21, 1.22, 1.41, 1.42, 1.58]}, "contacts_from_the_film_to_the_electrode": [{"pair": "O–Al", "per_nm2": 7.6, "shortest_and_mean_A": [1.82, 1.86]}, {"pair": "O–Ru", "per_nm2": 11.4, "shortest_and_mean_A": [2.14, 2.22]}, {"pair": "Zr–Ru", "per_nm2": 6.3, "shortest_and_mean_A": [2.73, 3.28]}, {"pair": "Hf–Ru", "per_nm2": 6.3, "shortest_and_mean_A": [2.78, 3.34]}, {"pair": "Zr–Al", "per_nm2": 2.5, "shortest_and_mean_A": [2.95, 2.98]}, {"pair": "Hf–Al", "per_nm2": 5.0, "shortest_and_mean_A": [3.07, 3.24]}], "Bader_charge_of_the_electrode's_nearer_half_e_per_nm2": 4.06, "outermost_non-metals'_mean_Bader_charges_e": {"O": -1.39}, "search": "PET-MAD relaxed 192 structures, and DFT tried 4. In J/m² over the chosen one they had 0.02, 0.00, 0.06, 0.20 in r²SCAN+rVV10, roughly, and -0.03, 0.00, 0.01, 0.13 on PET-MAD."}, "top": {"outermost_cations_to_the_electrode's_first_plane_A": 2.64, "that_plane's_buckling_A": 0.37, "outermost_non-metals'_heights_beyond_those_cations_A": {"F": [-0.08, -0.01, 0.03], "O": [0.31, 0.55, 0.62, 1.18, 1.22, 1.25]}, "contacts_from_the_film_to_the_electrode": [{"pair": "O–Al", "per_nm2": 5.0, "shortest_and_mean_A": [1.79, 1.84]}, {"pair": "O–Ru", "per_nm2": 6.3, "shortest_and_mean_A": [2.16, 2.25]}, {"pair": "Zr–Ru", "per_nm2": 7.6, "shortest_and_mean_A": [2.78, 3.22]}, {"pair": "Hf–Ru", "per_nm2": 7.6, "shortest_and_mean_A": [2.89, 3.22]}, {"pair": "Zr–Al", "per_nm2": 6.3, "shortest_and_mean_A": [2.95, 3.19]}, {"pair": "Hf–Al", "per_nm2": 5.0, "shortest_and_mean_A": [3.02, 3.13]}], "Bader_charge_of_the_electrode's_nearer_half_e_per_nm2": 1.94, "outermost_non-metals'_mean_Bader_charges_e": {"F": -0.8, "O": -1.37}, "search": "PET-MAD relaxed 192 structures, and DFT tried 4. In J/m² over the chosen one they had 0.04, 0.04, 0.00, 0.11 in r²SCAN+rVV10, roughly, and -0.02, -0.01, 0.00, 0.06 on PET-MAD."}}, "r²SCAN+rVV10_structure": {"formula": "O96Hf24Zr24F3Al30Ru30", "cell_A": [[5.245, 0.0, 0.0], [0.005, 15.105, 0.0], [-0.155, 6.093, 31.212]], "only_these_atoms_are_printed": "those from 0.7 Å inside the outermost cations' planes to 3.7 Å outside", "atoms_x_y_z_A": "Al 5.06 0.44 -2.91; Al 1.73 2.69 -2.89; Ru 1.04 12.85 -2.75; Ru 0.65 5.29 -2.74; Ru 4.13 10.40 -2.74; Al 3.67 12.90 -2.73; Ru 2.52 7.97 -2.71; Al 5.22 7.71 -2.70; Al 1.48 10.41 -2.68; Ru 2.54 0.21 -2.68; Ru 4.31 2.90 -2.65; Al 3.23 5.40 -2.64; O 0.79 14.76 -1.58; O 4.20 8.57 -1.42; O 0.91 3.47 -1.41; O 1.55 9.25 -1.22; O 3.43 4.22 -1.21; O 3.55 14.00 -1.19; Hf 5.15 4.97 -0.08; Zr 2.51 2.65 -0.04; Hf 5.13 9.97 -0.02; Zr 2.50 7.69 0.01; Zr 2.45 12.63 0.02; Hf 5.00 15.03 0.12; O 3.39 10.99 0.64; O 0.80 6.67 0.65; O 3.50 6.04 0.68; O 0.75 1.61 0.69; O 0.73 11.66 0.70; Hf 0.20 12.76 17.54; F 4.66 10.87 17.54; Zr 2.82 4.95 17.57; Hf 0.32 7.69 17.60; Zr 2.79 9.82 17.61; F 2.12 11.80 17.61; F 4.79 5.78 17.65; Hf 0.16 2.60 17.66; Zr 2.88 14.99 17.73; O 2.14 6.84 17.93; O 4.58 0.85 18.17; O 1.90 1.64 18.24; O 1.01 9.32 18.80; O 3.97 13.43 18.84; O 4.05 3.67 18.87; Ru 2.31 6.43 20.07; Al 1.59 1.33 20.08; Ru 4.24 9.11 20.10; Ru 2.29 13.91 20.22; Ru 4.22 1.31 20.24; Ru 0.60 3.85 20.24; Al 5.02 13.86 20.32; Ru 0.54 11.32 20.33; Al 3.12 4.04 20.36; Al 4.94 6.45 20.37; Al 1.74 8.85 20.38; Al 3.15 11.45 20.44"}}, "polarised_downwards": {"outcome": "It stays polar, with 103% of the bulk's polarisation across its middle.", "between_the_outermost_cation_planes_A": 17.55, "barriers_at_the_bottom_and_top_eV": {"HSE06's edges on r²SCAN+rVV10's line-up": {"for_electrons": [2.14, 1.95], "for_holes": [3.63, 3.82]}, "r²SCAN+rVV10": {"for_electrons": [1.72, 1.53], "for_holes": [2.9, 3.09]}, "PBEsol": {"for_electrons": [1.48, 1.32], "for_holes": [2.57, 2.72]}, "LDA": {"for_electrons": [1.42, 1.25], "for_holes": [2.58, 2.74]}, "RPBE": {"for_electrons": [1.55, 1.36], "for_holes": [2.61, 2.8]}, "TASK": {"for_electrons": [2.07, 1.8], "for_holes": [3.28, 3.55]}, "PBEsol_on_a_finer_k-mesh": {"for_electrons": [1.48, 1.34], "for_holes": [2.57, 2.7]}, "r²SCAN+rVV10_with_spin": {"for_electrons": [1.72, 1.52], "for_holes": [2.9, 3.09]}}, "upward_field_in_the_film_MV_per_cm": {"r²SCAN+rVV10": -1.1, "PBEsol": -0.9, "LDA": -0.9, "RPBE": -1.1, "TASK": -1.6}, "r²SCAN+rVV10_in_the_middle": {"upward_polarisation_of_its_structure_at_no_field_uC_per_cm2": -56.4, "upward_displacement_field_uC_per_cm2": -56.9, "strain_across_the_film_percent": -0.2}, "r²SCAN+rVV10_cation_planes_from_the_bottom": {"height_A": [0.0, 2.41, 4.93, 7.45, 9.98, 12.51, 15.04, 17.55], "cations'_offset_above_their_layer's_anions_A": [null, -0.31, -0.3, -0.3, -0.3, -0.3, -0.28, null], "that_offset_in_the_bulk_A": [-0.29, -0.29, -0.29, -0.29, -0.29, -0.29, -0.29, -0.29], "states_at_the_Fermi_level_per_eV_and_cation": [0.08, 0.0044, 0.00038, 3.2e-05, 1.1e-05, 0.00012, 0.0021, 0.033], "cations'_mean_Bader_charge_e": [2.34, 2.66, 2.67, 2.67, 2.67, 2.67, 2.67, 2.62]}, "r²SCAN+rVV10_interfaces": {"bottom": {"outermost_cations_to_the_electrode's_first_plane_A": 2.42, "that_plane's_buckling_A": 0.51, "outermost_non-metals'_heights_beyond_those_cations_A": {"O": [-0.01, 0.12, 0.71, 0.72, 0.74, 0.9]}, "contacts_from_the_film_to_the_electrode": [{"pair": "O–Al", "per_nm2": 5.0, "shortest_and_mean_A": [1.83, 1.91]}, {"pair": "O–Ru", "per_nm2": 6.3, "shortest_and_mean_A": [2.17, 2.3]}, {"pair": "Zr–Ru", "per_nm2": 7.6, "shortest_and_mean_A": [2.49, 3.03]}, {"pair": "Hf–Ru", "per_nm2": 6.3, "shortest_and_mean_A": [2.58, 2.96]}, {"pair": "Zr–Al", "per_nm2": 6.3, "shortest_and_mean_A": [2.8, 3.05]}, {"pair": "Hf–Al", "per_nm2": 6.3, "shortest_and_mean_A": [2.83, 3.19]}], "the_film_is_reconstructed_here": "Its atoms under the outermost cations lie up to 0.7 Å from the bulk's sites.", "Bader_charge_of_the_electrode's_nearer_half_e_per_nm2": 0.25, "outermost_non-metals'_mean_Bader_charges_e": {"O": -1.38}, "search": "PET-MAD relaxed 192 structures, and DFT tried 4. In J/m² over the chosen one they had 0.00, 0.00, 0.08, 0.04 in r²SCAN+rVV10, roughly, and 0.00, 0.00, 0.03, 0.04 on PET-MAD."}, "top": {"outermost_cations_to_the_electrode's_first_plane_A": 3.06, "that_plane's_buckling_A": 0.79, "outermost_non-metals'_heights_beyond_those_cations_A": {"F": [1.12, 1.41, 1.51], "O": [1.2, 1.29, 1.34, 1.41, 1.73, 1.77]}, "contacts_from_the_film_to_the_electrode": [{"pair": "O–Al", "per_nm2": 7.6, "shortest_and_mean_A": [1.79, 1.85]}, {"pair": "F–Al", "per_nm2": 2.5, "shortest_and_mean_A": [1.82, 1.83]}, {"pair": "O–Ru", "per_nm2": 6.3, "shortest_and_mean_A": [2.06, 2.16]}, {"pair": "F–Ru", "per_nm2": 1.3, "shortest_and_mean_A": [2.25, 2.25]}, {"pair": "Hf–Ru", "per_nm2": 3.8, "shortest_and_mean_A": [3.06, 3.37]}, {"pair": "Zr–Ru", "per_nm2": 3.8, "shortest_and_mean_A": [3.08, 3.37]}, {"pair": "Hf–Al", "per_nm2": 3.8, "shortest_and_mean_A": [3.13, 3.39]}, {"pair": "Zr–Al", "per_nm2": 3.8, "shortest_and_mean_A": [3.17, 3.4]}], "Bader_charge_of_the_electrode's_nearer_half_e_per_nm2": 6.37, "outermost_non-metals'_mean_Bader_charges_e": {"F": -0.84, "O": -1.39}, "search": "PET-MAD relaxed 192 structures, and DFT tried 4. In J/m² over the chosen one they had 0.00, 0.05, 0.08, 0.08 in r²SCAN+rVV10, roughly, and 0.00, 0.01, 0.01, 0.02 on PET-MAD."}}, "r²SCAN+rVV10_structure": {"formula": "O96Hf24Zr24F3Al30Ru30", "cell_A": [[5.245, 0.0, 0.0], [0.005, 15.105, 0.0], [-1.164, -2.072, 31.272]], "only_these_atoms_are_printed": "those from 0.7 Å inside the outermost cations' planes to 3.7 Å outside", "atoms_x_y_z_A": "Al 2.23 5.61 -2.70; Al 0.50 3.10 -2.66; Ru 2.94 10.66 -2.65; Al 3.87 0.75 -2.56; Al 3.92 8.00 -2.56; Ru 1.38 8.13 -2.37; Ru 4.96 12.94 -2.36; Al 0.29 10.51 -2.30; Ru 3.08 3.22 -2.29; Al 2.27 13.22 -2.26; Ru 4.87 5.56 -2.21; Ru 1.28 0.53 -2.18; O 4.63 0.64 -0.90; O 3.32 8.18 -0.74; O 0.61 9.33 -0.72; O 3.37 13.36 -0.71; Zr 2.60 10.08 -0.26; O 3.13 3.06 -0.12; Hf 5.14 7.43 -0.07; Zr 2.66 0.13 -0.01; O 0.48 4.41 0.01; Zr 2.47 4.96 0.02; Hf 5.06 2.47 0.12; Hf 5.23 12.80 0.19; O 4.55 3.51 16.93; O 1.79 14.17 16.94; Hf 0.18 10.21 17.39; Zr 2.68 12.42 17.46; Hf 0.19 5.23 17.60; Zr 2.81 7.52 17.61; Zr 2.86 2.53 17.61; Hf 0.04 0.04 17.64; F 4.03 11.18 18.67; O 1.40 11.38 18.75; O 4.20 6.29 18.84; O 1.69 6.04 18.89; O 4.11 1.30 18.96; F 0.47 8.86 18.96; F 3.33 13.66 19.07; O 3.18 8.57 19.28; O 1.78 2.82 19.32; Al 2.95 5.74 20.23; Al 4.65 8.50 20.41; Ru 3.58 3.27 20.51; Ru 1.98 1.02 20.53; Ru 0.24 6.05 20.55; Al 1.41 11.11 20.56; Al 4.73 0.81 20.62; Ru 0.14 13.44 20.63; Al 0.84 3.58 20.65; Al 2.65 13.68 20.76; Ru 3.96 11.14 20.92; Ru 2.08 8.55 21.02"}}, "run_times": ["r²SCAN+rVV10 relaxation of the film's bulk crystal in VASP (12 atoms): 974 s on 32 vCPUs (AMD EPYC).", "r²SCAN+rVV10, PBEsol, LDA, RPBE, TASK band edges of the film's bulk crystal in VASP (12 atoms): 110 s on 32 vCPUs (AMD EPYC).", "HSE06 band edges of the film's bulk crystal in VASP (12 atoms): 2,856 s on 32 vCPUs (AMD EPYC).", "r²SCAN+rVV10 Berry phases and PBEsol optical permittivity of the film's bulk crystal in VASP (12 atoms): 1,084 s on 32 vCPUs (AMD EPYC).", "r²SCAN+rVV10 relaxation of an electrode's bulk crystal in VASP (2 atoms): 301 s on 16 vCPUs (AMD EPYC).", "r²SCAN+rVV10 relaxation and single points of a molecule in VASP (2 atoms): 257 s on 16 vCPUs (AMD EPYC).", "search for an interface's structure with the learned potential PET-MAD, 4 runs (132 to 135 atoms): 560 to 844 s each on 32 vCPUs (AMD EPYC, Intel Xeon).", "first relaxation of a capacitor with the learned potential PET-MAD, 18 runs (168 to 207 atoms): 17 to 46 s each on 8 vCPUs (AMD EPYC, Intel Xeon).", "r²SCAN+rVV10 relaxation of a capacitor in VASP, with steps from PET-MAD, 20 runs (168 to 207 atoms): 1,749 to 6,750 s each on 32 vCPUs (AMD EPYC, Intel Xeon).", "r²SCAN+rVV10 single point of a capacitor in VASP, with Bader charges by critic2, 3 runs (204 to 207 atoms): 1,305 to 1,603 s each on 32 vCPUs (AMD EPYC, Intel Xeon).", "PBEsol, LDA, RPBE single points of a capacitor in VASP, 3 runs (204 to 207 atoms): 1,378 to 2,119 s each on 32 vCPUs (AMD EPYC, Intel Xeon).", "PBEsol single point of a capacitor in VASP, 3 runs (204 to 207 atoms): 1,155 to 1,547 s each on 32 vCPUs (AMD EPYC, Intel Xeon).", "r²SCAN+rVV10 single point of a capacitor with spin in VASP, 3 runs (204 to 207 atoms): 2,754 to 3,271 s each on 32 vCPUs (AMD EPYC, Intel Xeon).", "TASK single point of a capacitor in VASP, 3 runs (204 to 207 atoms): 1,251 to 1,861 s each on 32 vCPUs (AMD EPYC).", "r²SCAN+rVV10 band edges and Berry phase of a crystal that repeats the film's middle in VASP, 3 runs (12 atoms): 102 to 499 s each on 32 vCPUs (AMD EPYC)."]}